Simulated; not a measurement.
{"formula": "BiIBr4", "space_group": "C2/c", "property": "relaxed structure and formation energy", "method": {"name": "r²SCAN+rVV10", "program": "dft", "known_error": "On layered crystals in our tests, it missed measured formation enthalpies by 0.08 eV per atom and volumes by 1.9% on average. Its competing phases and elements may have used any of our builds. Put on one zero, their energies agreed within 0.13 meV per atom in nine of ten, but about one magnetic run in fifty ended in another state."}, "notes": ["A learned potential took the relaxation's first steps, and DFT finished it. No distortion of lower symmetry was looked for, except any that an order of spins or orbitals brings, so the crystal may be unstable against one.", "The values with spin–orbit coupling rest on a further run, with no atom moved. All the others leave it out. In our tests on four compounds of Pb, formation energies lay 0.12 eV per atom below measured enthalpies on average without the coupling, and 0.03 below with it.", "The hull is built from a list of measured and predicted phases of these elements, in the same method. Most of those were relaxed by a learned potential and then loosely by DFT, which in a few left the potential's cell as it was.", "Without spin–orbit coupling, which lowers free atoms of Tl, Pb, Bi and Po, the cohesive energy is too high.", "A label such as Br1 counts that element's sites, in the structure's order.", "Our list of phases has no other structure of this formula, so none was compared.", "The gap of a halide in r²SCAN+rVV10 is typically 25 to 35% too narrow, by our tests.", "With spin–orbit coupling a gap in r²SCAN+rVV10 is usually too narrow, so it needn't be nearer the real one than the gap without."], "caution": "Some of these results are doubtful; see the notes after them.", "values": {"formation_energy_eV_per_atom": -0.516, "energy_above_hull_meV_per_atom": 50, "cohesive_energy_eV_per_atom": 2.17, "band_gap_eV": 2.07, "gap_is_direct": false, "least_direct_gap_eV": 2.24, "density_g_per_cm3": 4.67, "volume_Å3_per_atom": 38.87, "magnetic_order": "none", "formation_energy_with_spin_orbit_eV_per_atom": -0.455, "band_gap_with_spin_orbit_eV": 1.46, "least_direct_gap_with_spin_orbit_eV": 1.6, "dimensions_of_bonding": 2, "is_polar": false, "nearest_neighbours_Å": {"I–Br": 2.72, "Bi–Br": 2.82}, "neighbours": {"Bi": "6 Br (2 at 2.82, 2 at 2.90 and 2 at 2.95 Å) [BiBr₆ octahedron, angles 81 to 113°]", "I": "2 Br at 2.72 Å (178° apart)", "Br1": "1 I at 2.72 Å and 1 Bi at 2.95 Å (I–Br–Bi 87°)", "Br2": "2 Bi at 2.82 and 2.90 Å (96° apart)"}, "lowest_mixture_of_other_formulas": [{"formula": "BiBr3", "space_group": "C2/m", "share_of_atoms": 0.667, "formation_energy_eV_per_atom": -0.814, "structure_is_from": "the Materials Project"}, {"formula": "IBr", "space_group": "Cmcm", "share_of_atoms": 0.333, "formation_energy_eV_per_atom": -0.07, "structure_is_from": "the Materials Project"}], "energy_above_that_mixture_meV_per_atom": 50}, "structure": {"cell": {"a": 6.532, "b": 20.442, "c": 6.994, "beta": 92.8}, "sites": [["Bi", "4e", 0, 0.0588, 0.25], ["I", "4e", 0, 0.6652, 0.25], ["Br", "8f", 0.162, 0.1623, 0.0061], ["Br", "8f", 0.2576, 0.036, 0.5937]], "relaxed_in": "r²SCAN+rVV10", "before_relaxation": {"source": "a calculated one from the Alexandria database", "space_group": "C2/c", "cell": {"a": 8.317, "b": 19.885, "c": 7.366, "beta": 94.1}, "sites": [["Bi", "4e", 0, 0.052, 0.25], ["I", "4e", 0, 0.6543, 0.25], ["Br", "8f", 0.1898, 0.1595, 0.1022], ["Br", "8f", 0.2001, 0.0489, 0.5877]]}}, "notes_on_the_results": {"notes": ["The crystal's relaxation moved far from the starting structure.", "Through its 6 Br, Bi shares edges with 2 Bi. That count leaves out I.", "The strongest bonds, judged by their lengths, form layers, and the shortest contact between those is Br–Br at 3.77 Å.", "The formation energy is relative to rhombohedral Bi, solid I₂ and solid Br₂.", "No moments survive from a start with parallel spins.", "The band gap is indirect, from the zone-boundary point k = (0, 1, 0) to a point near k = (0.44, 0, 0.02). The least direct gap lies at a point near k = (0.53, 0.01, −0.04). Here k is in the reciprocal axes of the conventional cell."]}, "run_times": {"relaxation_and_ground_state": ["The learned potential PET-MAD, first guess at the structure, which DFT may not use (12 atoms): 14 s on 4 vCPUs (AMD EPYC).", "r²SCAN+rVV10 single point, 2 runs (12 atoms): 22 s (12 k-points) and 36 s (20 k-points, spin-polarised) on 4 vCPUs (Intel Xeon).", "r²SCAN+rVV10 relaxation, 3 runs (12 atoms): from 7 s (24 k-points, 2 steps) to 21 s (20 k-points, 13 steps) on 16 vCPUs (Intel Xeon), summing to 41 s.", "r²SCAN+rVV10 single point with band energies, 3 runs (12 atoms, 24 k-points): from 12 s (bands at 45 k-points) to 30 s (bands at 82 k-points) on 16 vCPUs (Intel Xeon), summing to 56 s.", "r²SCAN+rVV10+SOC single point with band energies, 2 runs (12 atoms, 12 k-points): 15 s (bands at 14 k-points) and 20 s (with a search for the band edges over many further k-points) on 16 vCPUs (Intel Xeon).", "Together these used 40 vCPU-minutes."]}}